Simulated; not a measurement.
{"formula": "CsTlTiCl6", "space_group": "P312", "property": "effective masses", "method": {"name": "r²SCAN+rVV10 without spin–orbit coupling or phonons, as the bare bands' conductivity masses, averaged over each edge's carriers at 300 K", "program": "The DFT code and BoltzTraP2 26.3.1"}, "notes": ["A carrier's mass is the harmonic mean over directions.", "The distance to the next band is the least at one k-point, among the states within 0.1 eV of the edge.", "Spin–orbit coupling on its heavy atoms can change the masses markedly.", "Coordinates of k are in the reciprocal axes of the conventional cell.", "The remaining notes are on the crystal's structure and ground state.", "The gap of a halide in r²SCAN+rVV10 is typically 25 to 35% too narrow, by our tests."], "caution": "Some of these results are doubtful; see the notes after them.", "structure": {"cell": {"a": 7.476, "c": 6.44}, "sites": [["Cs", "1a", 0, 0, 0], ["Tl", "1d", "1/3", "2/3", 0.5], ["Ti", "1f", "2/3", "1/3", 0.5], ["Cl", "6l", 0.4135, 0.0745, 0.7121]], "relaxed_in": "r²SCAN+rVV10", "starting_structure": "a calculated one from the Alexandria database"}, "values": {"electron_mass_mₑ": 19, "electron_masses_by_direction_mₑ": {"in the ab plane": 20, "along c": 18}, "electron_density_of_states_mass_mₑ": 20, "effective_density_of_conduction_states_at_300_K_per_cm3": 2.2e+21, "conduction_bottom_at": "near k = (0, 0, 0.38)", "distance_to_the_next_conduction_band_eV": 0.0, "hole_mass_mₑ": 6.2, "hole_masses_by_direction_mₑ": {"in the ab plane": 4.6, "along c": 18}, "hole_density_of_states_mass_mₑ": 6.7, "effective_density_of_valence_states_at_300_K_per_cm3": 4.4e+20, "valence_top_at": "near k = (0.33, 0.33, 0.24)", "distance_to_the_next_valence_band_eV": 0.52}, "ground_state": {"method": "r²SCAN+rVV10", "program": "dft", "energy_above_hull_meV_per_atom": 112, "magnetic_order": "none"}, "notes_on_the_results": {"on_the_method": {"known_error": "We have no test on bands as narrow as its electrons' and holes', whose masses depend strongly on the functional, and whose real carriers often hop as small polarons."}}, "run_times": {"this_property": ["r²SCAN+rVV10 single point with band energies, 2 runs (9 atoms, 36 k-points): 10 s (bands at 1 k-point) and 17 s (bands at 37 k-points) on 4 vCPUs (Intel Xeon).", "r²SCAN+rVV10 single point with band energies, 3 runs (9 atoms, 36 k-points): from 7 s (bands at 131 k-points) to 20 s (bands at 320 k-points) on 16 vCPUs (Intel Xeon), summing to 45 s.", "BoltzTraP2, band interpolation and Boltzmann transport (9 atoms, 4 bands, 128 irreducible k-points): 3 s on 4 vCPUs (Intel Xeon).", "Together these used 14 vCPU-minutes."]}}